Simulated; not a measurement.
{"formula": "Cd5V3O(PO4)6", "space_group": "C2/c", "property": "a calculation that gave no result", "of": {"calculation": "magnetocrystalline anisotropy", "settings": {"functional": "r2SCAN", "self-consistent": false}}, "method": {"name": "magnetocrystalline anisotropy, for the crystal as relaxed in r²SCAN+U (U = 1 eV on V)", "program": "dft"}, "notes": ["The remaining notes are on the crystal's structure and ground state.", "In our tests on oxides, the gap in r²SCAN with a U missed measured ones by 0.5 eV on average, and was about as often too wide as too narrow.", "r²SCAN+U can choose the wrong magnetic order, or give one to a crystal that really has none."], "caution": "The crystal's structure or ground state is in some doubt; see the notes after the results.", "structure": {"cell": {"a": 16.913, "b": 4.726, "c": 24.192, "beta": 103.05}, "sites": [["Cd", "4a", 0, 0, 0], ["Cd", "8f", 0.0599, 0.4776, 0.3821], ["Cd", "8f", 0.1671, 0.4789, 0.2096], ["V", "4e", 0, 0.9414, 0.25], ["V", "8f", 0.231, 0.0077, 0.587], ["P", "8f", 0.0717, 0.0437, 0.6406], ["P", "8f", 0.1496, 0.4726, 0.0027], ["P", "8f", 0.1763, 0.0095, 0.3252], ["O", "4e", 0, 0.2799, 0.25], ["O", "8f", 0.0031, 0.1413, 0.592], ["O", "8f", 0.0628, 0.1952, 0.697], ["O", "8f", 0.0651, 0.2765, 0.1477], ["O", "8f", 0.0693, 0.375, 0.477], ["O", "8f", 0.095, 0.1561, 0.8118], ["O", "8f", 0.1338, 0.2054, 0.0358], ["O", "8f", 0.1561, 0.1401, 0.6356], ["O", "8f", 0.168, 0.2679, 0.3621], ["O", "8f", 0.1835, 0.3762, 0.951], ["O", "8f", 0.1996, 0.1105, 0.2697], ["O", "8f", 0.2107, 0.3402, 0.5422], ["O", "8f", 0.2449, 0.1885, 0.8537]], "relaxed_in": "r²SCAN+U (U = 1 eV on V)", "starting_structure": "a measured one from the Crystallography Open Database"}, "ground_state": {"method": "r²SCAN+U", "program": "dft", "energy_above_hull_meV_per_atom": 0, "magnetic_order": "ferrimagnetic", "kind_of_order_is_decided_in_this_method": false}, "notes_on_the_results": {"notes": ["The anisotropy is not settled, since the spins' response to spin–orbit coupling comes out unstable. An unstable response may be the method's fault, or the calculated collinear order may be no minimum.", "The remaining notes are on the crystal's structure and ground state.", "The magnetic order is undecided, since the lowest states are too close to rank with confidence.", "The gap depends on the order: in r²SCAN+U and on the same k-points, another state, with opposed spins and no net moment, has a gap that is 0.11 eV wider."]}, "run_times": {"this_calculation": ["r²SCAN single point with force-theorem magnetic anisotropy, stopped by an error, 3 runs (78 atoms, 12 k-points, spin-polarised): 7.3 to 7.8 min each on 16 vCPUs, summing to 22 min."]}}